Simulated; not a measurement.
{"formula": "CePtH5", "space_group": "Imm2", "property": "Bader charges", "method": {"name": "r²SCAN, with Bader's analysis of the density", "program": "our DFT code", "known_error": "In our tests on over 100 crystals, our DFT code's and VASP's mean charges of an element differed by 0.01 e in the median, and by about 0.3 e at most, in perchlorates, where our DFT code's match a calculation with all the electrons."}, "notes": ["Sites are numbered by element in the order of the structure's list, and are given only where an element's atoms differ by 0.05 e or more.", "A Bader charge is not an oxidation state: in a salt it's usually smaller, and in an alloy it also counts how the atoms share the space.", "Our own script averages the atoms' charges, and gives any maximum of the density on a bond between two like atoms of a non-metal or metalloid to those atoms.", "The values leave out spin–orbit coupling.", "The remaining notes are on the crystal's structure and ground state.", "r²SCAN leaves the 4f electron of trivalent Ce at the Fermi level, which can make an insulator a metal. A partly filled 4f shell has several states in r²SCAN, and a calculation can end in one that is up to 0.1 eV per atom above the lowest.", "Beside the open 4f shell of trivalent Ce, Eu or Yb, the gap in r²SCAN usually opens at the 4f levels, and was 4 to 8 times too narrow in our tests on five oxides.", "r²SCAN can choose the wrong magnetic order, or give one to a crystal that really has none."], "structure": {"cell": {"a": 4.563, "b": 6.71, "c": 4.7}, "sites": [["Ce", "2a", 0, 0, 0], ["Pt", "2b", 0, 0.5, -0.0115], ["H", "2b", 0, 0.5, 0.3669], ["H", "8e", 0.2377, 0.1665, 0.468]], "relaxed_in": "r²SCAN", "starting_structure": "a guess, made by putting other elements into another crystal's structure, and relaxing or resizing it with learned potentials"}, "values": {"mean_charges_e": {"Ce": 1.89, "Pt": -0.35, "H": -0.31}, "charges_of_unlike_sites_e": {"H1": -0.37, "H2": -0.29}, "mean_basin_volumes_Å3": {"Ce": 19.8, "Pt": 21.4, "H": 6.2}}, "ground_state": {"method": "r²SCAN", "program": "our DFT code", "energy_above_hull_meV_per_atom": 0, "magnetic_order": "antiferromagnetic"}, "run_times": {"this_property": ["Our DFT code, r²SCAN single point with Bader charges (14 atoms, 720 k-points, spin-polarised): 38 s on 16 vCPUs (AMD EPYC)."]}}